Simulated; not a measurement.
{"formula": "HfTi2", "space_group": "Cmcm", "property": "plasma frequency and Fermi velocity", "method": {"name": "r²SCAN", "program": "The DFT code and BoltzTraP2 26.3.1", "known_error": "In our tests on 28 metals, its plasma frequencies missed the measured ones by 13% in the median and were mostly too high, most of all in the magnets Fe and FeSn, at 1.7 and 2.6 times the measured."}, "notes": ["BoltzTraP2 interpolated the bands from 307 irreducible k-points. The sums over the Fermi surface are at 300 K, without spin–orbit coupling. The plasma frequency is Drude's, unscreened. All electrons are taken to have one mean free path λ, which isn't calculated. Correlations that make electrons heavier are left out."], "values": {"plasma_frequency_eV": 3.35, "rms_fermi_velocity_1e5_m_per_s": 3.11, "resistivity_times_mean_free_path_1e-16_ohm_m2": 14.8, "lowest_plasma_frequency_eV": 2.38, "highest_plasma_frequency_eV": 3.8, "resistivity_times_mean_free_path_along_best_axis_1e-16_ohm_m2": 11.1, "resistivity_times_mean_free_path_along_worst_axis_1e-16_ohm_m2": 30.2}, "structure": {"cell": {"a": 3.054, "b": 15.689, "c": 4.76}, "sites": [["Hf", "4c", 0, 0.0606, 0.25], ["Ti", "4c", 0, 0.3832, 0.25], ["Ti", "4c", 0, 0.7265, 0.25]], "relaxed_in": "r²SCAN", "starting_structure": "a calculated one from the Open Quantum Materials Database"}, "ground_state": {"method": "r²SCAN", "program": "dft", "energy_above_hull_meV_per_atom": 55, "magnetic_order": "none"}, "notes_on_the_results": {"notes": ["The plasma frequency is 3.80 eV along a, 3.69 along c and 2.38 along b, with a root mean square of 3.35. On their own k-mesh, these sums have 0.84 states per eV and atom at the Fermi level.", "The resistivity times λ is 11.1 × 10⁻¹⁶ Ω m² along c, 12.6 along a and 30.2 along b, with a harmonic mean of 14.8.", "The remaining notes are on the crystal's structure and ground state.", "The crystal lies 55 meV per atom above another structure of this formula, one from OQMD in space group P6/mmm."]}, "run_times": {"this_property": ["r²SCAN single point with band energies (6 atoms, 400 k-points, bands at 128 k-points): 23 s on 4 vCPUs (Intel Xeon).", "r²SCAN single point with band energies, 2 runs (6 atoms, 400 k-points): 6 s (bands at 307 k-points) and 14 s (bands at 320 k-points) on 16 vCPUs.", "BoltzTraP2, band interpolation and Boltzmann transport, 2 runs (6 atoms, 10 bands): 4 s (307 irreducible k-points) and 5 s (128 irreducible k-points) on 4 vCPUs (AMD EPYC).", "Together these used 7.5 vCPU-minutes."]}}